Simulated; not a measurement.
{"formula": "K3Zn2FeF9", "space_group": "C2/m", "property": "effective masses", "method": {"name": "r²SCAN+U without spin–orbit coupling or phonons, as the bare bands' conductivity masses, averaged over each edge's carriers at 300 K", "program": "The DFT code and BoltzTraP2 26.3.1"}, "notes": ["A carrier's mass is the harmonic mean over directions.", "The distance to the next band is the least at one k-point, among the states within 0.1 eV of the edge.", "The masses are averaged over magnetic domains.", "The moments are held in their order, which a real crystal may have lost at 300 K. Another order, even of nearly the same energy, can halve or double a heavy mass.", "Values are capped at 50 mₑ. A heavier mass is only rough, and the interpolation's noise can make it far too light.", "These masses can depend strongly on the U, and with the same U two codes differed by a quarter in one of our tests. Real carriers in such a crystal may hop as small polarons, which are left out.", "The remaining notes are on the crystal's structure and ground state.", "In our tests on five chlorides and bromides, the gap in r²SCAN with a U was up to 1.5 eV too narrow. We have tested no fluoride, whose gap may be several eV too narrow.", "r²SCAN+U can choose the wrong magnetic order, or give one to a crystal that really has none.", "With a U, an order of the d orbitals can distort a crystal far more than it really does."], "caution": "Some of these results are doubtful; see the notes after them.", "values": {"electron_mass_mₑ": 0.5, "electron_masses_by_direction_mₑ": {"at 15° from the normal to the bc plane": 0.49, "along b": 0.5, "at 15° from c": 0.51}, "electron_density_of_states_mass_mₑ": 0.49, "effective_density_of_conduction_states_at_300_K_per_cm3": 8.7e+18, "distance_to_the_next_conduction_band_of_its_spin_eV": 0.6, "hole_mass_mₑ": "over 50", "hole_masses_by_direction_mₑ": {"along a": "over 50", "along b": "over 50", "along c": "over 50"}, "hole_density_of_states_mass_mₑ": 25, "effective_density_of_valence_states_at_300_K_per_cm3": 3.2e+21, "distance_to_the_next_valence_band_of_its_spin_eV": 1.48}, "structure": {"cell": {"a": 10.011, "b": 5.71, "c": 7.083, "beta": 90.01}, "sites": [["K", "2a", 0, 0, 0], ["K", "4i", 0.334, 0, 0.3325], ["Zn", "4i", 0.3335, 0, 0.836], ["Fe", "2c", 0, 0, 0.5], ["F", "2b", 0, 0.5, 0], ["F", "4e", 0.25, 0.25, 0], ["F", "4i", 0.1716, 0, 0.6682], ["F", "8j", 0.0831, 0.249, 0.3281]], "relaxed_in": "r²SCAN+U (U = 2.5 eV on Fe)", "starting_structure": "a calculated one from the Alexandria database"}, "ground_state": {"method": "r²SCAN+U", "program": "dft", "energy_above_hull_meV_per_atom": 2, "magnetic_order": "antiferromagnetic"}, "notes_on_the_results": {"notes": ["Holes: 110 mₑ along a, 330 along b and 7600 along c, with a harmonic mean of 250. Their density-of-states mass, with all bands and valleys, is 25.2 mₑ. At the edge's own wavevector, the next band of its spin lies 1.77 eV lower. Among the states within 0.1 eV of the edge, that vertical distance falls to about 1.48 eV.", "The magnetic cell is twice as large as the crystal's primitive cell. That folds the bands, so the next band can be the same one, brought from another wavevector.", "The remaining notes are on the crystal's structure and ground state.", "The crystal's structure is within 0.1 Å of space group P-3m1.", "The crystal's relaxation began in space group P-3m1 with 15 atoms in the primitive cell, and didn't keep that symmetry."], "on_the_method": {"known_error": "We have no test on magnets or on bands as narrow as its holes', whose masses depend strongly on the functional and the U, and whose real carriers often hop as small polarons."}}, "run_times": {"this_property": ["r²SCAN+U single point with band energies, 5 runs (30 atoms, 128 k-points, spin-polarised): from 66 s (bands at 136 k-points) to 2.7 min (bands at 320 k-points) on 16 vCPUs, summing to 9.4 min.", "BoltzTraP2, band interpolation and Boltzmann transport (30 atoms, 4 bands, 415 irreducible k-points): 5 s on 4 vCPUs (AMD EPYC).", "Together these used 2.5 vCPU-hours."]}}